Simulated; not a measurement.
{"formula": "BaCrV2O8", "space_group": "P-3m1", "property": "band gap", "method": {"name": "HSE06, without phonons or spin–orbit coupling", "program": "dft", "known_error": "In our tests on 44 magnetic insulators of 3d metals, HSE06 missed the measured gap, mostly an edge of absorption, by 0.7 eV on average, and was usually too wide."}, "notes": ["Whether the gap is direct is judged in the zone of the magnetic cell, which is twice as large as the crystal's primitive cell and folds its bands.", "The remaining notes are on the crystal's structure and ground state.", "r²SCAN+U can choose the wrong magnetic order, or give one to a crystal that really has none."], "structure": {"cell": {"a": 5.452, "c": 7.039}, "sites": [["Ba", "1a", 0, 0, 0], ["Cr", "1b", 0, 0, 0.5], ["V", "2d", "1/3", "2/3", 0.2662], ["O", "2d", "1/3", "2/3", 0.032], ["O", "6i", 0.1588, 0.8412, 0.3379]], "relaxed_in": "r²SCAN+U (U = 1 eV on Cr and 1 eV on V)", "starting_structure": "a calculated one from the Alexandria database"}, "values": {"band_gap_eV": 2.32, "gap_type": "indirect, but nearly direct", "least_direct_gap_eV": 2.35, "sizes_of_the_largest_moments_within_atomic_spheres_μB": {"Cr": 1.65}}, "ground_state": {"method": "r²SCAN+U", "program": "dft", "energy_above_hull_meV_per_atom": 53, "band_gap_eV": 0.77, "magnetic_order": "antiferromagnetic"}, "run_times": {"this_property": ["HSE06 single point with band energies (24 atoms, 30 k-points, bands at 8 k-points, spin-polarised): 1.9 min on 16 vCPUs (AMD EPYC)."]}}